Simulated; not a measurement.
{"material": "amorphous Sb₄₉In₁₉Te₃₂", "nominal_atomic_percent": {"In": 19.0, "Sb": 49.0, "Te": 32.0}, "how_its_cells_were_made": "A learned potential (a NEP) cooled 6 melts of about 100 atoms (starting temperature 1200 K) at 2.1 to 6.3 K/ps, under 0.3 GPa, and another, PET-MAD, annealed them. VASP, in r²SCAN+rVV10 without spin, then relaxed each glass's atoms and volume at 0 K. The melts were cooled under a load, which was chosen to bring six trial glasses near their measured densities. So fast a quench leaves more disorder than a real glass has, and the composition may really crystallise or unmix.", "remarks": ["Some of these results are doubtful; see the notes after them."], "cell": "Number 3 of 5. One cell's values scatter about the glass's.", "atoms_in_the_cell": {"In": 19, "Sb": 49, "Te": 32}, "structure": {"method": "A learned potential's quench, last relaxed in r²SCAN+rVV10 by our DFT code.", "cubic_cell_side_angstrom": 14.852, "positions_angstrom": {"In": [[7.02, 14.26, 7.29], [9.12, 8.81, 14.05], [3.38, 4.16, 2.95], [14.6, 4.59, 8.19], [1.15, 12.85, 5.88], [2.21, 9.41, 3.7], [10.76, 10.68, 4.68], [5.86, 11.43, 5.29], [8.03, 13.1, 11.31], [4.23, 11.3, 10.25], [1.32, 6.45, 11.43], [4.44, 0.99, 3.93], [11.23, 2.0, 12.6], [13.5, 12.17, 9.05], [9.76, 2.85, 7.99], [6.05, 0.69, 13.17], [13.09, 9.6, 13.7], [12.22, 5.41, 14.59], [5.34, 1.74, 8.02]], "Sb": [[11.46, 3.47, 2.94], [0.58, 3.32, 5.67], [3.44, 12.14, 13.29], [13.4, 9.27, 9.43], [12.83, 1.63, 8.32], [12.21, 14.49, 14.37], [7.83, 1.35, 1.77], [10.85, 14.13, 2.12], [10.6, 5.35, 9.45], [9.17, 5.15, 11.97], [9.62, 11.43, 7.88], [1.13, 9.25, 7.89], [9.4, 7.74, 8.48], [8.39, 8.88, 5.35], [12.47, 11.79, 2.45], [9.65, 14.02, 9.18], [13.55, 6.86, 4.63], [0.31, 0.78, 6.91], [2.43, 0.83, 8.9], [1.65, 10.65, 0.19], [13.86, 8.98, 1.53], [10.18, 9.86, 10.3], [3.02, 8.28, 1.17], [0.07, 13.72, 0.18], [0.59, 6.88, 0.36], [12.49, 0.95, 3.83], [14.74, 13.54, 3.2], [5.98, 4.33, 9.58], [11.05, 0.38, 6.37], [5.83, 7.17, 6.48], [4.53, 3.45, 11.95], [0.62, 5.44, 2.82], [4.16, 14.44, 0.14], [6.37, 13.87, 2.62], [12.28, 14.45, 10.34], [11.31, 7.52, 12.84], [5.3, 7.73, 12.6], [6.8, 3.44, 13.67], [5.25, 2.59, 1.11], [5.36, 6.45, 3.74], [7.18, 6.72, 10.62], [1.8, 1.25, 0.07], [7.33, 8.43, 2.71], [13.86, 3.64, 1.35], [7.67, 4.93, 2.94], [3.84, 5.62, 8.08], [13.23, 6.1, 10.23], [7.04, 12.06, 0.42], [9.45, 6.22, 4.9]], "Te": [[0.97, 13.07, 12.2], [1.68, 1.46, 2.89], [1.91, 3.59, 9.85], [13.37, 3.87, 12.09], [8.58, 14.23, 13.84], [12.51, 4.37, 5.69], [6.75, 11.3, 8.15], [7.74, 10.24, 11.82], [3.92, 9.41, 6.05], [1.55, 12.47, 8.82], [2.43, 12.15, 2.66], [5.38, 10.43, 2.49], [3.72, 3.3, 5.76], [9.31, 10.67, 1.32], [12.51, 12.68, 6.35], [8.87, 2.28, 10.91], [5.49, 14.32, 10.63], [0.74, 9.32, 12.31], [1.12, 6.71, 6.62], [3.49, 5.64, 13.42], [7.06, 6.95, 14.71], [11.9, 8.51, 7.1], [14.8, 10.11, 5.36], [7.81, 4.84, 6.89], [10.18, 3.29, 0.19], [4.08, 13.7, 5.96], [3.5, 7.9, 9.81], [7.92, 2.51, 4.42], [8.3, 13.07, 4.73], [11.72, 12.03, 12.97], [11.6, 7.38, 2.4], [1.1, 1.01, 11.43]]}}, "density": {"method": "The volume that VASP's r²SCAN+rVV10 gave after the learned potential's quench.", "known_error": "It was about 4% under the measured density in 32 chalcogenide glasses and films.", "g_per_cm3": 6.2}, "thermal_conductivity": {"method": "Calculated by the harmonic theory of Allen and Feldman, in r²SCAN+rVV10 without spin, by our plane-wave PAW DFT code. That relaxed the cell's atoms again at its volume, to 0.003 eV/Å, and found its force constants by perturbation theory, at 300 eV and Γ. They were interpolated to 4×4×4 wavevectors. The long-ranged forces of the Born charges are left out in this cell, where the filled and empty levels at that k-point, which may be a defect's, lie within 0.5 eV, and the levels there are smeared by 0.05 eV. A mode's diffusivity sums its couplings to the others by the heat flux, and we gave that sum's delta function a Gaussian's standard deviation of 0.28 meV, which is four spacings of the lower half of the modes. The modes have Bose–Einstein statistics, and the structure is frozen at every temperature. Anharmonicity, the long free paths of sound waves, any electrons' heat and a film's interfaces are left out.", "known_error": "It usually reads low, and it failed its check on changes. For about 35 chalcogenide glasses and films at room temperature, it gave a median of about 0.75 of the measured value, and 0.6 to 1.15 for eight in ten. Most bulk selenides read about 0.7, as did Ge₂Sb₂Te₅, the best-measured film, while one laboratory's films and two Te-rich glasses mostly read high. It followed the changes among bulk Ge–Ga–Se glasses, but among like tellurides it did worse than assuming none. Other temperatures are unchecked, and many such glasses soften or crystallise below 600 K.", "at_300_k_w_per_m_k": 0.182, "along_x_y_and_z_at_300_k_w_per_m_k": [0.161, 0.18, 0.203], "by_temperature_w_per_m_k": {"100 K": 0.17, "150 K": 0.177, "200 K": 0.18, "250 K": 0.181, "300 K": 0.182, "400 K": 0.182, "500 K": 0.183, "600 K": 0.183}}, "notes_on_the_results": {"remarks": ["5 of the 6 melts showed Bragg peaks at first, and ended amorphous only when cooled again, faster.", "1 of the 6 melts ended with crystallites or stacked layers, and is left out."]}, "run_times": ["r²SCAN+rVV10 relaxation, perturbation theory and Allen–Feldman sums in our DFT code (100 atoms): 2,972 s on 16 vCPUs (AMD EPYC)."]}